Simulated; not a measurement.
{"subject": "Diffusion of one Ag adatom on Ag(111)", "series": ["Adatoms on Ag(111), in which the adatom changes", "Ag adatoms on metals' close-packed faces, in which the substrate's metal changes", "Metals' own adatoms on metals' close-packed faces, in which the metal changes"], "substrate": "The cell has Ag₆₄ and one adatom, in 11.53 × 11.53 Å at 60°, and is 22.6 Å high. It was cut from the fcc crystal (a = 4.077 Å in r²SCAN+rVV10), with close-packed rows along x, and its lowest 32 atoms are held. The clean slab was relaxed in each semilocal method, also from one random shake, which found nothing lower by over 0.02 eV. No other reconstruction was tried, whatever the real face does.", "method": {"r²SCAN+rVV10": "Plane-wave PAW in the DFT code, with a cutoff of 450 eV (the middle of a smooth one), 3 × 3 k-points centred on Γ, Gaussian smearing of 0.15 eV extrapolated to zero, and a dipole correction. Sites and saddles were run without spin, unless a test of each found a lower magnetic state. Each site and saddle is converged to 0.03 eV/Å on DFT's own forces, and each saddle's DFT curvature along its path is negative or nearly zero, unless a doubt says otherwise. Forces had an SCF tolerance of 1e-6 eV an atom, which is looser than the default. Each energy had the default, and the program's search for lower electronic states.", "PBEsol": "Converged in the same way at its own lattice constant (-0.6%), with a cutoff of 420 eV. Its points began at r²SCAN+rVV10's, and it had no search of its own for other sites or paths.", "RPBE": "Converged in the same way at its own lattice constant (+3.3%), with a cutoff of 420 eV. Its points began at r²SCAN+rVV10's, and it had no search of its own for other sites or paths.", "search": "The learned potential PET-MAD-S v1.6.0, corrected to this case's 9 r²SCAN+rVV10 points, proposed the structures. From 6 unlike places it found 2 sites and traced 1 path between sites, and 4 exchanges with one surface atom, of which DFT followed the lowest if it came within about 0.6 eV of the hops. Every energy here is DFT's, but which sites a saddle joins, and the stability of each point in other directions, rest on that corrected potential.", "left_out": "The energies have no zero-point or thermal part, and no spin–orbit coupling. The cell is neutral, and the surface has no defects but those named."}, "known_errors": ["Against 87 measured barriers on flat faces, mostly of metals, r²SCAN+rVV10's median error is 26% (0.08 eV), more often too high than too low, which misses our mark of 20%. Between cases that share an adatom or a substrate and differ by over 0.1 eV, it has the right order in 169 of 186 pairs, with a mean error of 47% of the mean difference. The measurements have errors too, and those of different laboratories sometimes differ severalfold. On the 67 that all three have, the median errors are 25% in r²SCAN+rVV10, 26% in PBEsol and 19% in RPBE.", "Against 26 measured adsorption energies of metal atoms, nearly all on metals, r²SCAN+rVV10's median error is 26% (0.53 eV; always guessing the measured median gives 15%), and it binds too strongly in 21. That misses our mark of 10%.", "A harder search from other starts, begun on another potential, was made for 24 random cases of this sort. It changed none of 31 barriers by over 0.03 eV, and 2 more had a value in only one of the searches. Rearranged structures are only met by chance, and it met one over 0.1 eV below the usual search's lowest in 1 of those cases. In one its lowest site was 1.6 eV (20%) higher.", "In 15 random cases on flat metals, two more layers with a finer k-mesh and more vacuum changed barriers by a mean of 0.01 eV (2% of their mean size) and at most 0.03 eV, and adsorption energies by a mean of 0.04 eV (1% or less of their mean size) and at most 0.14 eV. In 1 case the larger cell gave no barrier. In one more the two cells' lowest sites were unlike structures, 2.8 eV apart.", "In 11 random cases on flat metals, a wider cell changed barriers by a mean of 0.01 eV (3% of their mean size) and at most 0.07 eV, and adsorption energies by a mean of 0.04 eV (1% of their mean size) and at most 0.11 eV. In one more the two cells' lowest sites were unlike structures, 1.1 eV apart."], "meanings": "An adsorption energy is from the clean slab and the free atom, and is negative where the atom binds. A barrier for hopping is the highest saddle on the lowest route that was found from the adatom's lowest site to a copy of it, less that site's energy. A structure counts as rearranged, and not as a site, if an atom of the slab has left its place, or if the adatom lies over 2 Å below where it would touch the slab from above (by covalent radii).", "energies_eV": {"barrier for hopping, in the easiest direction": {"r²SCAN+rVV10": 0.061, "PBEsol": 0.068, "RPBE": 0.053}, "adsorption energy": {"r²SCAN+rVV10": -2.398, "PBEsol": -2.339, "RPBE": -1.54}}, "agreement_between_methods": ["The barrier for hopping spans 0.015 eV among these 3 methods, or 25% of their mean size.", "The adsorption energy spans 0.858 eV among these 3 methods, or 41% of their mean size.", "They agree on the sign of each energy that more than one of them gives."], "rates_per_second": {"about": "At 25, 100, 250 and 400 °C, for crossing one copy of that saddle from the site that its barrier counts from, by transition-state theory with no tunnelling or recrossing. Every method takes r²SCAN+rVV10's prefactors, which treat the adatom alone, on a held slab, as a quantum harmonic oscillator. The prefactors haven't been checked against measurements, and an error of 0.1 eV in a barrier changes a rate 49-fold at 25 °C and 5.6-fold at 400 °C.", "hopping, in the easiest direction": {"prefactor": "1.3e12, 1.3e12, 1.3e12, 1.3e12 (from vibrations of 1.8, 1.8 and 3.7 THz at the site, and 2.4 and 3.8 THz across the saddle)", "note": "The barrier is under 3 kT from 25 °C in r²SCAN+rVV10, PBEsol and RPBE. The motion is then no longer by separate hops, and the rate is only a scale.", "r²SCAN+rVV10": "1.2e11, 2.0e11, 3.4e11, 4.6e11", "PBEsol": "9.4e10, 1.6e11, 2.9e11, 4.1e11", "RPBE": "1.7e11, 2.5e11, 4.1e11, 5.3e11", "fastest_over_slowest": "1.8, 1.6, 1.4, 1.3"}}, "routes_in_r²SCAN+rVV10": {"barrier for hopping, in the easiest direction": "Routes of this height span the whole plane. On the corrected potential one of them has 2 moves, of 1.7 and 1.7 Å, and advances by (-1.4, 2.5) Å."}, "sites_and_saddles_in_r²SCAN+rVV10": {"lowest site": {"place": "an fcc hollow (above no atom of the second layer)", "nearest_neighbours_A": "3 Ag at 2.71", "height_over_the_clean_slab's_outermost_atom_A": 2.09, "most_displaced_atom_of_the_slab": "Ag, by 0.05 Å", "adatom's_Bader_charge_e": 0.02, "adatom's_Hirshfeld_moment_muB": 0.0, "change_in_the_work_function_eV": -0.32, "atoms_around_the_adatom_A": "Ag 0.00 0.00 0.00; Ag -1.48 -0.85 -2.11; Ag 1.47 -0.85 -2.11; Ag 0.00 1.70 -2.11; Ag 2.88 1.66 -2.08; Ag 0.00 -3.32 -2.08; Ag -2.88 1.66 -2.08"}, "saddle of the hop": {"energy_over_the_lowest_site_eV": 0.061, "place": "a bridge", "nearest_neighbours_A": "2 Ag at 2.65, 1 Ag at 3.13, 1 Ag at 3.16", "height_over_the_clean_slab's_outermost_atom_A": 2.08, "most_displaced_atom_of_the_slab": "Ag, by 0.13 Å", "adatom's_Bader_charge_e": 0.02, "adatom's_Hirshfeld_moment_muB": 0.0, "change_in_the_work_function_eV": -0.31, "adatom's_rough_share_of_the_motion_along_the_path": 0.97, "atoms_around_the_adatom_A": "Ag 0.00 0.00 0.00; Ag -0.78 1.32 -2.16; Ag 0.75 -1.33 -2.17; Ag 2.09 1.21 -1.99; Ag -2.12 -1.22 -2.00; Ag 3.61 -1.27 -2.08; Ag 0.71 3.76 -2.08; Ag -0.74 -3.77 -2.09; Ag -3.63 1.25 -2.09"}, "other site 1": {"energy_over_the_lowest_site_eV": 0.005, "place": "an hcp hollow (above an atom of the second layer)", "nearest_neighbours_A": "1 Ag at 2.71, 2 Ag at 2.72", "height_over_the_clean_slab's_outermost_atom_A": 2.1, "most_displaced_atom_of_the_slab": "Ag, by 0.04 Å", "adatom's_Bader_charge_e": 0.02, "adatom's_Hirshfeld_moment_muB": 0.0, "change_in_the_work_function_eV": -0.32, "atoms_around_the_adatom_A": "Ag 0.00 0.00 0.00; Ag -1.47 0.85 -2.12; Ag 0.00 -1.70 -2.12; Ag 1.47 0.85 -2.12; Ag 2.88 -1.66 -2.09; Ag 0.00 3.33 -2.09; Ag -2.88 -1.66 -2.09"}}, "clean_surface": {"work_function_eV": {"r²SCAN+rVV10": 4.53, "PBEsol": 4.61, "RPBE": 4.25}, "top_layer's_d_band_centre_from_the_Fermi_level_eV": {"r²SCAN+rVV10": {"Ag": -4.45}}}, "free_atom": {"moment_muB": {"r²SCAN+rVV10": 1.0, "PBEsol": 1.0, "RPBE": 1.0}}, "run_times": ["r²SCAN+rVV10 relaxation of a bulk metal in the DFT code (1 atoms): 8 s on 8 vCPUs (AMD EPYC).", "r²SCAN+rVV10 relaxation of a clean slab (64 atoms): 305 s on 16 vCPUs (AMD EPYC).", "search for sites and paths on the learned potential PET-MAD-S v1.6.0 (65 atoms): 202 s on 8 vCPUs (AMD EPYC).", "r²SCAN+rVV10 single points that steer the search in the DFT code, 2 runs (65 atoms): 41 to 117 s each on 16 vCPUs (AMD EPYC).", "search for sites and paths on the learned potential PET-MAD-S v1.6.0, corrected to the DFT points so far, 5 runs (65 atoms): 44 to 176 s each on 8 vCPUs (AMD EPYC, Intel Xeon).", "r²SCAN+rVV10 points that settle a minimum, and its search for lower states, in the DFT code, 2 runs (65 atoms): 288 to 320 s each on 16 vCPUs (AMD EPYC).", "r²SCAN+rVV10 points that settle a saddle, and its search for lower states, in the DFT code (65 atoms): 310 s on 16 vCPUs (AMD EPYC).", "r²SCAN+rVV10 single point of a clean slab, with the search for lower states, in the DFT code (64 atoms): 282 s on 16 vCPUs (AMD EPYC).", "r²SCAN+rVV10 states of a free atom in the DFT code (1 atoms): 28 s on 8 vCPUs (AMD EPYC).", "r²SCAN+rVV10 single points for the adatom's vibrations in the DFT code, 2 runs (65 atoms): 147 to 153 s each on 16 vCPUs (AMD EPYC).", "PBEsol relaxation of a bulk metal in the DFT code (1 atoms): 8 s on 8 vCPUs (AMD EPYC).", "PBEsol relaxation of a clean slab, 2 runs (64 atoms): 17 to 150 s each on 16 vCPUs (AMD EPYC).", "PBEsol single point of a clean slab, with the search for lower states, in the DFT code (64 atoms): 175 s on 16 vCPUs (AMD EPYC).", "PBEsol states of a free atom in the DFT code (1 atoms): 9 s on 8 vCPUs (AMD EPYC).", "PBEsol points that settle a minimum, and its search for lower states, in the DFT code, 2 runs (65 atoms): 152 to 156 s each on 16 vCPUs (AMD EPYC).", "PBEsol points that settle a saddle, and its search for lower states, in the DFT code (65 atoms): 188 s on 16 vCPUs (AMD EPYC).", "RPBE relaxation of a bulk metal in the DFT code (1 atoms): 8 s on 8 vCPUs (AMD EPYC).", "RPBE relaxation of a clean slab, 2 runs (64 atoms): 17 to 169 s each on 16 vCPUs (AMD EPYC).", "RPBE single point of a clean slab, with the search for lower states, in the DFT code (64 atoms): 179 s on 16 vCPUs (AMD EPYC).", "RPBE states of a free atom in the DFT code (1 atoms): 10 s on 8 vCPUs (AMD EPYC).", "RPBE points that settle a minimum, and its search for lower states, in the DFT code, 2 runs (65 atoms): 156 to 224 s each on 16 vCPUs (AMD EPYC).", "RPBE points that settle a saddle, and its search for lower states, in the DFT code (65 atoms): 185 s on 16 vCPUs (AMD EPYC)."]}